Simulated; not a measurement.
{"formula": "Ag2V4O11", "space_group": "C2/m", "property": "point defect", "of": {"defect": "N on O's site", "site": ["O", "4i", 0.3187, 0, 0.3584]}, "method": {"name": "HSE06 supercell at one k-point, with the atoms held where r²SCAN left them after a search in PBEsol, and corrected for its size", "program": "VASP 6.6.1, with our DFT code for the band gap and the permittivities, and pydefect 0.10.1 for the correction"}, "notes": ["Each charge's spin was chosen at a k-point that splits degenerate levels, and in PBEsol unless another came close there, so a higher one may be the true one. Only the nearest neighbours are listed, so longer bonds may be left out.", "The remaining notes are on the crystal's structure and ground state.", "r²SCAN puts Cu's and Ag's filled d levels too high, so such a compound's gap is typically 0.8 to 1.5 eV too narrow, and can close."], "caution": "Some of these results are doubtful; see the notes after them.", "structure": {"cell": {"a": 15.271, "b": 3.542, "c": 9.449, "beta": 127.24}, "sites": [["Ag", "4i", 0.1172, 0, 0.7261], ["V", "4i", 0.1461, 0, 0.15], ["V", "4i", 0.3663, 0, 0.5776], ["O", "2a", 0, 0, 0], ["O", "4i", 0.1652, 0, 0.4092], ["O", "4i", 0.1782, 0, 0.0172], ["O", "4i", 0.3187, 0, 0.3584], ["O", "4i", 0.3465, 0, 0.7819], ["O", "4i", 0.5005, 0, 0.3119]], "relaxed_in": "r²SCAN", "starting_structure": "a measured one from the Crystallography Open Database"}, "values": {"host_band_gap_eV": 1.9, "stable_charges": [3, 2, 1, -1], "transition_levels": [{"charges": "+3/+2", "above_valence_band_eV": 0.98, "below_conduction_band_eV": 0.91}, {"charges": "+2/+1", "above_valence_band_eV": 1.0, "below_conduction_band_eV": 0.9}, {"charges": "+1/-1", "above_valence_band_eV": 1.12, "below_conduction_band_eV": 0.78}]}, "ground_state": {"method": "r²SCAN", "program": "our DFT code", "energy_above_hull_meV_per_atom": 4, "magnetic_order": "none"}, "notes_on_the_results": {"notes": ["Charges from +3 to −1 were calculated, in a supercell of 102 atoms whose images lie 10.1 Å apart. There, at one mean-value k-point, away from Γ, VASP relaxed 20 defect structures with PBEsol, and then, with r²SCAN, the best at each charge that the defect held. A relaxation stops, often at its first step in the second functional, once it is predicted to gain under 4 meV more in the first or 8 meV in the second, and that gain is counted. One that runs out of steps may have up to 50 meV left. The size correction (after Kumagai and Oba) uses a static permittivity of 10 to 51 by axis. Of three sites it is on the one that is lowest at a charge of −1, by 0.37 and 0.37 eV in PBEsol. Its other charges were started only there, and on another site its levels may differ. Of the six sites that O has, only three were calculated.", "VASP then ran HSE06 on five of the defect's structures and on the perfect cell, with the atoms held. Those are the states that were stable in r²SCAN or might become so, and the hybrid hasn't tested any other charge. The valence-band top is the perfect cell's highest level, moved by r²SCAN's step from its k-point to the true top, and the gap of 1.9 eV is HSE06's by our DFT code.", "As the Fermi level rises through the gap, the defect's charge goes from +3 to +2, then +1, then −1. (+3/+2) lies 0.98 eV above the valence-band top and 0.91 eV below the conduction-band bottom. (+2/+1) lies 1.00 eV above the valence-band top and 0.90 eV below the conduction-band bottom. (+1/−1) lies 1.12 eV above the valence-band top and 0.78 eV below the conduction-band bottom. It takes more than one electron at once (negative U), and there the charge 0 lies 0.27 eV higher.", "Counting from the valence-band top, the study from r²SCAN's energies, in the same gap, has (+3/+2) at 0.92 eV; (+2/−1) at 1.08 eV.", "At a charge of −1, it has 2 V at 1.79 to 1.89 Å, where O had 1 V at 1.73 Å. At a charge of +1, it has 1 O at 1.36 Å, where O had 1 V at 1.73 Å (of which 1 V is now 1.95 Å away), and lies 0.4 Å off the site, and one O atom has moved 1.1 Å towards the defect's site. At a charge of +2, with one unpaired electron and 47% of the atoms' spin on one N and one V, it has 1 O at 1.33 Å, where O had 1 V at 1.73 Å (of which 1 V is now 2.15 Å away), and lies 0.5 Å off the site, and one O atom has moved 1.1 Å towards the defect's site. At a charge of +3, with two unpaired electrons and 64% of the atoms' spin on one N and one V, it has 1 O at 1.26 Å, where O had 1 V at 1.73 Å (of which 1 V is now 2.89 Å away), and lies 0.8 Å off the site, and one O atom has moved 0.8 Å towards the defect's site.", "At a charge of +3, HSE06 leaves a force of 1.1 eV/Å, net of any in the perfect cell, on an atom, so that state might gain up to some tenths of an eV by relaxing.", "In r²SCAN another spin lay about as low at a charge of +3. The hybrid wasn't run with that spin, so such a charge may be more stable than it seems here.", "The charge +2 is stable by only 0.01 eV, which is within this method's error, so it may not be stable at all."], "on_the_method": {"known_error": "Only two deep acceptors' levels were checked, which were 0.06 and 0.13 eV deeper than measured."}}, "run_times": {"this_property": ["Our DFT code, r²SCAN single point (17 atoms, 48 k-points): 9 s on 4 vCPUs (AMD EPYC).", "Our DFT code, HSE06 single point with band energies (17 atoms, 81 k-points, bands at 8 k-points): 3.9 min on 16 vCPUs (AMD EPYC).", "Our DFT code, r²SCAN single point with band energies (17 atoms, 108 k-points, bands at 4 k-points): 21 s on 4 vCPUs (AMD EPYC).", "Our DFT code, r²SCAN DFPT Γ-point phonons, permittivity and Born charges with their ground state (17 atoms, 120 k-points, further k-points of its own for the field's response): 73 s on 16 vCPUs (AMD EPYC).", "pydefect, finite-size charge corrections, 25 runs: 2 to 4 s each on 4 vCPUs, summing to 73 s.", "Its runs, timed or not, include those on the perfect crystal, and the semilocal search for the defect's structures."]}}